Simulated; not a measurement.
{"formula": "Sr4Cu2WMoO12", "space_group": "P4/m", "property": "effective masses", "method": {"name": "r²SCAN without spin–orbit coupling or phonons, as the bare bands' conductivity masses, averaged over each edge's carriers at 300 K", "program": "The DFT code and BoltzTraP2 26.3.1", "known_error": "We have no test on magnets, whose masses depend strongly on the functional."}, "notes": ["A carrier's mass is the harmonic mean over directions.", "The distance to the next band is the least at one k-point, among the states within 0.1 eV of the edge.", "The masses are averaged over magnetic domains.", "The moments are held in their order, which a real crystal may have lost at 300 K. Another order, even of nearly the same energy, can halve or double a heavy mass.", "Values are capped at 50 mₑ. A heavier mass is only rough, and the interpolation's noise can make it far too light.", "The calculated cell is nearly 4 copies of a smaller one. That folds the bands, so the next band can be the same one, brought from another wavevector.", "The remaining notes are on the crystal's structure and ground state.", "r²SCAN can choose the wrong magnetic order, or give one to a crystal that really has none."], "caution": "Some of these results are doubtful; see the notes after them.", "values": {"electron_mass_mₑ": 1.5, "electron_masses_by_direction_mₑ": {"in the ab plane": 1.0, "along c": "over 50"}, "electron_density_of_states_mass_mₑ": 3.3, "effective_density_of_conduction_states_at_300_K_per_cm3": 1.5e+20, "distance_to_the_next_conduction_band_of_its_spin_eV": 0.14, "hole_mass_mₑ": 1.2, "hole_masses_by_direction_mₑ": {"in the ab plane": 9.5, "along c": 0.45}, "hole_density_of_states_mass_mₑ": 4.0, "effective_density_of_valence_states_at_300_K_per_cm3": 2e+20, "distance_to_the_next_valence_band_of_its_spin_eV": 0.03}, "structure": {"cell": {"a": 5.384, "c": 8.533}, "sites": [["Sr", "4i", 0, 0.5, 0.2489], ["Cu", "1a", 0, 0, 0], ["Cu", "1d", 0.5, 0.5, 0.5], ["W", "1b", 0, 0, 0.5], ["Mo", "1c", 0.5, 0.5, 0], ["O", "2g", 0, 0, 0.275], ["O", "2h", 0.5, 0.5, 0.2244], ["O", "4j", 0.207, 0.2984, 0], ["O", "4k", 0.1999, 0.7058, 0.5]], "relaxed_in": "r²SCAN", "starting_structure": "a calculated one from the Alexandria database"}, "ground_state": {"method": "r²SCAN", "program": "dft", "energy_above_hull_meV_per_atom": 34, "magnetic_order": "antiferromagnetic"}, "notes_on_the_results": {"notes": ["Electrons: 1.00 mₑ in the ab plane and 750 along c, with a harmonic mean of 1.50. Their density-of-states mass, with all bands and valleys, is 3.30 mₑ. At the edge's own wavevector, the next band of its spin lies 0.17 eV higher. Among the states within 0.1 eV of the edge, that vertical distance falls to about 0.14 eV.", "The gap of these bands, 0.89 eV, is well under HSE06's, 3.13, but HSE06 can overstate the gaps of such compounds, so either may be the nearer.", "The remaining notes are on the crystal's structure and ground state.", "Without a U, the gap in r²SCAN of a compound with moments on an open d shell can be several times too narrow."]}, "run_times": {"this_property": ["r²SCAN single point with band energies, 9 runs (40 atoms, 96 k-points, spin-polarised): from 1.7 min (bands at 1 k-point) to 6.9 min (bands at 257 k-points) on 16 vCPUs (AMD EPYC), summing to 42 min.", "BoltzTraP2, band interpolation and Boltzmann transport (40 atoms, 8 bands, 769 irreducible k-points): 20 s on 4 vCPUs (AMD EPYC).", "Together these used 11 vCPU-hours."]}}